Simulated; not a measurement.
{"formula": "PdAuF4", "space_group": "C2/c", "property": "plasma frequency and Fermi velocity", "method": {"name": "r²SCAN", "program": "The DFT code and BoltzTraP2 26.3.1", "known_error": "In our tests on 28 metals, its plasma frequencies missed the measured ones by 13% in the median and were mostly too high, most of all in the magnets Fe and FeSn, at 1.7 and 2.6 times the measured."}, "notes": ["BoltzTraP2 interpolated the bands from 3255 irreducible k-points. The sums over the Fermi surface are at 300 K, without spin–orbit coupling. The plasma frequency is Drude's, unscreened. All electrons are taken to have one mean free path λ, which isn't calculated. Correlations that make electrons heavier are left out.", "These are the figures of the magnetic order that is given, and can change much with that order.", "The remaining notes are on the crystal's structure and ground state.", "Without a U, r²SCAN can turn an insulating oxide or halide with moments into a metal.", "r²SCAN can give a metal moments that are too large, or that the real one lacks, and can choose the wrong order."], "caution": "Some of these results are doubtful; see the notes after them.", "values": {"plasma_frequency_eV": 1.18, "rms_fermi_velocity_1e5_m_per_s": 1.68, "resistivity_times_mean_free_path_1e-16_ohm_m2": 74.1, "lowest_plasma_frequency_eV": 0.13, "highest_plasma_frequency_eV": 1.8, "resistivity_times_mean_free_path_along_best_axis_1e-16_ohm_m2": 34.5, "resistivity_times_mean_free_path_along_worst_axis_1e-16_ohm_m2": null}, "structure": {"cell": {"a": 7.008, "b": 12.857, "c": 5.419, "beta": 128.07}, "sites": [["Pd", "4e", 0, 0.3109, 0.25], ["Au", "4a", 0, 0, 0], ["F", "8f", 0.1842, 0.4237, 0.2124], ["F", "8f", 0.1992, 0.1993, 0.249]], "relaxed_in": "r²SCAN", "starting_structure": "a calculated one from the Alexandria database"}, "ground_state": {"method": "r²SCAN", "program": "dft", "energy_above_hull_meV_per_atom": 95, "magnetic_order": "antiferromagnetic"}, "notes_on_the_results": {"notes": ["The plasma frequency is 1.80 eV at 5° from [10−1], 0.98 at 14° from [101] and 0.13 along b, with a root mean square of 1.18. On their own k-mesh, these sums have 0.30 states per eV and atom at the Fermi level.", "The resistivity times λ is 34.5 × 10⁻¹⁶ Ω m² at 4° from a, 88.7 at 4° from the normal to the ab plane and 3900 along b, with a harmonic mean of 74.1. A product of over 999 isn't given as a value, since it is only rough, and the k-mesh's noise can make it far too low.", "A plasma frequency under 0.2 eV may be mostly the k-mesh's noise."]}, "run_times": {"this_property": ["r²SCAN single point with band energies, 21 runs (24 atoms, 240 k-points, spin-polarised): from 61 s (bands at 72 k-points) to 2.5 min (bands at 320 k-points) on 16 vCPUs (AMD EPYC), summing to 33 min.", "BoltzTraP2, band interpolation and Boltzmann transport, 4 runs (24 atoms, 8 bands): from 3 s (72 irreducible k-points) to 9 s (1,200 irreducible k-points) on 4 vCPUs (AMD EPYC), summing to 18 s.", "BoltzTraP2, band interpolation and Boltzmann transport (24 atoms, 8 bands, 3,255 irreducible k-points): 26 s on 32 vCPUs (AMD EPYC).", "Together these used 9.1 vCPU-hours."]}}